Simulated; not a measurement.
{"fragment": "cyclo[BBB]", "formula": "B3", "face": "Ir(111)", "about": "Part of a survey of atoms and small clusters of C, B, Si and P, some with N or O, which a precursor or co-reactant might leave in the thermal atomic layer deposition of Ir on itself. The slab was cut from the crystal at rev-vdW-DF2's lattice (a = 3.859 Å), and is 11.1 Å thick, with its lowest 67% of atoms held. In rev-vdW-DF2's tests of this slab with Cl, CO and an adatom, a finer k-mesh than the energies' moved an energy of adsorption by up to 0.02 eV (1.0%), a wider cell (where the site was the same) by 0.05 eV (2.3%), and more held layers by 0.06 eV (2.9%), where the percentages are of those energies' mean size.", "method": "Plane-wave PAW DFT. rev-vdW-DF2 made the structures and vibrations, from starts that learned potentials proposed, and r²SCAN+rVV10, optB88-vdW and RPBE are single points on those structures. optB88-vdW is close kin to rev-vdW-DF2, so their agreement shows little, and RPBE has no dispersion, so it binds large fragments too weakly. A star marks what is adsorbed. Each fragment is alone in its cell on a clean face, where a film that grows is crowded and rough. Energies are electronic, with no zero-point energy unless they say so. The slab is Ir96, with its lowest 64 atoms held, in a cell of 1.03 nm² by 27.5 Å, with a dipole correction. Its k-mesh is 2×2 shifted for structures and 3×3 shifted for energies, which are extrapolated from a Gaussian smearing of 0.2 eV. Each energy had a search for lower electronic states. rev-vdW-DF2's also tested for a magnet, and the other methods have spin only where it found one. Free molecules and solids were relaxed in rev-vdW-DF2 too, in cells and meshes of their own, and each method has one cutoff for them and the slab. Atoms count as bonded within 1.22 times the sum of their covalent radii plus 0.1 Å, and hollows of different stacking aren't told apart. Wavenumbers are with the slab held still, so by the reduced mass the stretch of a bond to one of its atoms is too low, by up to about half where that atom is much the lighter.", "search": "The learned potential PET-MAD relaxed 112 starts, which were made by docking it at random sites. It then tried 64 changes to the lowest. Another learned potential relaxed 144 more starts. DFT relaxed 2 of the proposed structures.", "known_errors": ["Against 9 binding energies of H, O and small molecules on Ru, Rh and Ir, derived from measurements, the mean absolute error was 0.33 eV (29% of the mean size) in rev-vdW-DF2, 0.49 (43%) in r²SCAN+rVV10, 0.33 (29%) in optB88-vdW and 0.29 (25%) in RPBE. In rev-vdW-DF2, all of them were too strong. RPBE's error is mostly that of NH₃ and two alkanes, which it binds too weakly or not at all. In rev-vdW-DF2, 7 differences between them of over 0.2 eV (0.61 on average) were 25% off, and 100% had the right sign. So rev-vdW-DF2 missed our pass mark (0.2 eV and 25%, with differences under 50% off and 85% right in sign). Trends between faces are barely tested. No measured case had a halogen, a precursor or a large ligand, or was on Mo or a compound.", "No measured case had B, Si, P, a bare cluster or a C–C scission, and the error in an energy of formation grows with each atom.", "A random 75 early fragments were searched again, about three times as hard and from another seed. In rev-vdW-DF2 that found a state over 0.1 eV lower (3% of a mean formation energy) in 6 of them, by at most 0.8 eV. The larger ones among them had had about 50 to 65 starts on PET-MAD, where later ones have 112."], "first_starts_that_became_something_else_on_PET-MAD": {"BBB*": 101}, "outcome": "No minimum was found in which it stays whole. In rev-vdW-DF2 the lowest of its starts relaxed to BBB*.", "run_times": ["a search for a fragment's poses with the learned potential PET-MAD (99 atoms): 936 s on 16 vCPUs (AMD EPYC).", "relaxations with a learned potential, and not DFT (99 atoms): 14 s on one shared H100.", "rev-vdW-DF2 relaxation of a slab, 3 runs (96 to 99 atoms): 58 to 471 s each on 16 vCPUs (AMD EPYC, Intel Xeon).", "rev-vdW-DF2 single point on a slab, with a search for lower electronic states, 2 runs (96 atoms): 30 to 457 s each on 16 vCPUs (AMD EPYC).", "r²SCAN+rVV10 single point on a slab, with a search for lower electronic states (96 atoms): 206 s on 16 vCPUs (AMD EPYC).", "optB88-vdW single point on a slab, with a search for lower electronic states (96 atoms): 52 s on 16 vCPUs (AMD EPYC).", "RPBE single point on a slab, with a search for lower electronic states (96 atoms): 39 s on 16 vCPUs (AMD EPYC)."]}